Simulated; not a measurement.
{"series": "The (112)[1-10] symmetric tilt boundary in rutile crystals", "what_changes": "the crystal", "about": "These values are gathered from the members' own records, and the series may have further members that aren't given here. A pair of members is compared in the methods that have both. The methods disagree on it if two put it in opposite orders, each by more than any stated margin, and it's otherwise too close to tell if one is within that margin. Signs are counted likewise. A percentage is null where the mean size is within the margin. Agreement between methods doesn't show that they're right.", "quantities": [{"quantity": "the boundary's energy, in J/m²", "methods_and_checks": ["DFT at 0 K in the DFT code, on the lowest form that a search with potentials found, but for any that was set aside. r²SCAN relaxed it, and HSE06 and PBEsol are single points, scaled to their own bulk volumes. The boundary has the crystal's own composition. The parted faces keep the boundary's repeat, with no larger reconstruction, and may keep part of the boundary. A larger repeat or a further search may find a weaker cut. Too few measurements could be compared to pass or fail our energies of oxides' boundaries. The mean error of r²SCAN was 0.83 J/m² for 2 loosely measured polycrystals, MgO and Al₂O₃ (45% of their size). Two or three ordered boundaries stood for each."], "members": [{"member": "SnO2", "r²SCAN": 1.48, "HSE06": 1.488, "PBEsol": 1.336}, {"member": "TiO2", "note": "In our r²SCAN runs a stack of (101) twins, which is the α-PbO₂ structure, lies below rutile, so a boundary can gain by growing it. ", "r²SCAN": 0.816, "HSE06": 0.812, "PBEsol": 0.702}], "agreement": {"margin": 0.02, "all methods": {"on_each_member's_sign": {"agree": 2, "disagree": 0}, "on_each_pair's_order": {"agree": 1, "disagree": 0}}, "HSE06 against r²SCAN": {"on_each_member's_sign": {"agree": 2, "disagree": 0}, "on_each_pair's_order": {"agree": 1, "disagree": 0}, "mean_difference": 0.002, "mean_absolute_difference_as_percent_of_the_mean_size": 0.5, "mean_absolute_difference_in_changes_between_members_as_percent_of_their_mean_size": 1.8}, "PBEsol against r²SCAN": {"on_each_member's_sign": {"agree": 2, "disagree": 0}, "on_each_pair's_order": {"agree": 1, "disagree": 0}, "mean_difference": -0.129, "mean_absolute_difference_as_percent_of_the_mean_size": 11.2, "mean_absolute_difference_in_changes_between_members_as_percent_of_their_mean_size": 4.5}}}, {"quantity": "the work of separation, in J/m²", "methods_and_checks": ["DFT at 0 K in the DFT code, on the lowest form that a search with potentials found, but for any that was set aside. r²SCAN relaxed it, and HSE06 and PBEsol are single points, scaled to their own bulk volumes. The boundary has the crystal's own composition. The parted faces keep the boundary's repeat, with no larger reconstruction, and may keep part of the boundary. A larger repeat or a further search may find a weaker cut. Too few measurements could be compared to pass or fail our energies of oxides' boundaries. The mean error of r²SCAN was 0.83 J/m² for 2 loosely measured polycrystals, MgO and Al₂O₃ (45% of their size). Two or three ordered boundaries stood for each."], "members": [{"member": "SnO2", "r²SCAN": 2.92, "HSE06": 2.66, "PBEsol": 2.66}, {"member": "TiO2", "note": "In our r²SCAN runs a stack of (101) twins, which is the α-PbO₂ structure, lies below rutile, so a boundary can gain by growing it. ", "r²SCAN": 2.24, "HSE06": 1.88, "PBEsol": 2.08}], "agreement": {"margin": 0.04, "all methods": {"on_each_member's_sign": {"agree": 2, "disagree": 0}, "on_each_pair's_order": {"agree": 1, "disagree": 0}}, "HSE06 against r²SCAN": {"on_each_member's_sign": {"agree": 2, "disagree": 0}, "on_each_pair's_order": {"agree": 1, "disagree": 0}, "mean_difference": -0.31, "mean_absolute_difference_as_percent_of_the_mean_size": 12.0, "mean_absolute_difference_in_changes_between_members_as_percent_of_their_mean_size": 14.7}, "PBEsol against r²SCAN": {"on_each_member's_sign": {"agree": 2, "disagree": 0}, "on_each_pair's_order": {"agree": 1, "disagree": 0}, "mean_difference": -0.21, "mean_absolute_difference_as_percent_of_the_mean_size": 8.1, "mean_absolute_difference_in_changes_between_members_as_percent_of_their_mean_size": 14.7}}}, {"quantity": "the excess volume, in Å³/Å²", "methods_and_checks": ["DFT at 0 K in the DFT code, on the lowest form that a search with potentials found, but for any that was set aside. r²SCAN relaxed it, and HSE06 and PBEsol are single points, scaled to their own bulk volumes. The boundary has the crystal's own composition. The parted faces keep the boundary's repeat, with no larger reconstruction, and may keep part of the boundary. A larger repeat or a further search may find a weaker cut. Too few measurements could be compared to pass or fail our energies of oxides' boundaries. The mean error of r²SCAN was 0.83 J/m² for 2 loosely measured polycrystals, MgO and Al₂O₃ (45% of their size). Two or three ordered boundaries stood for each."], "members": [{"member": "SnO2", "r²SCAN": 0.16}, {"member": "TiO2", "note": "In our r²SCAN runs a stack of (101) twins, which is the α-PbO₂ structure, lies below rutile, so a boundary can gain by growing it. ", "r²SCAN": 0.18}]}]}